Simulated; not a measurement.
{"step": "Ru(cymene)(tmm)* → Ru(cyclo[C(C(CH3)2)CHCHC(CH3)CHCH])(tmm)* + H*", "covered_by": "O*, 8 in the cell, or 5.0 a nm²", "abbreviations": {"tmm": "trimethylenemethane, C4H6", "cymene": "p-cymene, C10H14"}, "face": "Ru(0001)", "about": "Part of a network of reactions for the thermal atomic layer deposition of Ru on itself. The slab was cut from the crystal at rev-vdW-DF2's lattice (a = 2.711, c = 4.276 Å), and is 6.4 Å thick, with its lowest 50% of atoms held. In rev-vdW-DF2's tests of this slab with Cl, CO and an adatom, a finer k-mesh than the energies' moved an energy of adsorption by up to 0.01 eV (0.5%), a wider cell (where the site was the same) by 0.01 eV (0.6%), and more held layers by 0.07 eV (3.3%), where the percentages are of those energies' mean size.", "method": "Plane-wave PAW DFT in our DFT code. rev-vdW-DF2 made the structures and vibrations, from starts that learned potentials proposed, and r²SCAN+rVV10, optB88-vdW and RPBE are single points on those structures. optB88-vdW is close kin to rev-vdW-DF2, so their agreement shows little. RPBE has no dispersion, so it binds large fragments too weakly, to the slab and to each other. A star marks what is adsorbed. Energies are electronic, with no zero-point energy unless they say so. PET-MAD ran with D3 dispersion. The slab is Ru100, with its lowest 50 atoms held, in a cell of 1.59 nm² by 25 Å, with a dipole correction. Its k-mesh is 2×2 shifted for structures and 3×3 shifted for energies, which are extrapolated from a Gaussian smearing of 0.2 eV. Each energy had a search for lower electronic states. rev-vdW-DF2's also tested for a magnet, and the other methods have spin only where it found one. In a bond or a structure the slab's atoms are marked (s) and the layer's (l), and z is from the slab's highest atom under the layer alone. Atoms count as bonded within 1.22 times the sum of their covalent radii plus 0.1 Å, and hollows of different stacking aren't told apart. Wavenumbers are with the slab held still, so by the reduced mass the stretch of a bond to one of its atoms is too low, by up to about half where that atom is much the lighter. The layer is held still too, so the stretch of a heavy atom's bond to one of its light atoms can be several times too low. The layer's copies are spectators, and whatever the equation names is added to them. Every structure has that same count, which stay whole on the slab but are arranged anew, and its energy is taken against the layer alone, as its own search arranged it, which needn't be the lowest way. What is added can squeeze the spectators into the rest of a small cell, which can cost more than on a wide face at this coverage. Only a metal atom that is added, bare or in a complex, may bond to spectators, and not if one of its ligands is their like. Any other bond to one counts as another species, and so as another step. Whether such a layer would form, or last at a process's temperature, isn't tested here. Each reactant and product is at its lowest found, in a cell of its own with the whole layer. But Ru(cymene)(tmm)* was sought by landing the free molecule, so a lower form may lie behind a barrier. A path may pass through such a form, and the values still count from the given one.", "the_layer_alone_in_rev-vdW-DF2": {"copies_by_their_bonds": {"O to 3 Ru": 8}}, "search": "The learned potential PET-MAD began 18 scans and 40 guesses with the bonds half made, tried tops in 64 further arrangements of the spectators, and refined the lowest. DFT tried 3 of its lowest paths, and a lower one may exist. Moves between sites, of the spectators too, are taken to be faster than the step.", "known_errors": ["Against 15 barriers of small molecules on Ru, Rh, Ir and NiAl, derived from measurements (three are those of functionals that match molecular beams, one of them RPBE), the mean absolute error was 0.41 eV (46% of the mean size) in rev-vdW-DF2, 0.50 (55%) in r²SCAN+rVV10, 0.35 (39%) in optB88-vdW and 0.16 (18%) in RPBE. On average rev-vdW-DF2 put the 7 from the gas 0.56 eV (77%) too low, the 5 splittings on the surface 0.29 eV (31%) too low and the 3 recombinations 0.28 eV (22%) too high. In rev-vdW-DF2, 29 differences between them of over 0.2 eV (0.87 on average) were 58% off, and 86% had the right sign. So rev-vdW-DF2 missed our pass mark (0.2 eV and 25%, with differences under 50% off and 85% right in sign). RPBE met it. Trends between faces are barely tested. No measured case had a halogen, a precursor or a large ligand, or was on Mo or a silicide.", "In all 26 whole reactions that were checked against tabulated enthalpies (of metal halides, carbonyls and RuO₄), all four methods put the way from the gaseous precursor to the film too far uphill, by a mean 1.6 to 1.9 eV a molecule (47% to 57% of the mean size). Their spread doesn't show this error, and how it's shared among the steps is unknown.", "That check is of clean faces. Among spectators only two values were checked, water's binding among O on Ru and CO's barrier to burning among O on Rh (with 0.44 of a layer, against the measured 0.5), and the mean absolute error was 0.18 eV (20% of the mean size) in rev-vdW-DF2, 0.33 (37%) in r²SCAN+rVV10, 0.18 (21%) in optB88-vdW and 0.27 (30%) in RPBE. These are too few for a pass.", "A lower arrangement may exist. A fragment that is no step's reactant has seldom had such a start.", "Of 161 random states and tops on covered faces, a search twice as long from another seed found one lower by over 0.1 eV for 29 (18%), by 1.12 eV at most, and only a higher one for 25. It found one for 1 of the 2 that had none.", "In 14 random cases with no spin in the narrower cells, VASP's r²SCAN+rVV10 gave the saddles' heights over their two ends within 0.008 eV of this program's on average (1.0% of their mean size), and 0.04 eV at worst."], "outcome": "The top is a saddle that was converged on DFT's forces, with a negative curvature along its mode. DFT relaxations from its two sides gave the structures before and after it. Those could stop at 0.05 eV/Å, so either may be a shelf and no true minimum.", "top_above_the_reactants_eV": {"covered": {"rev-vdW-DF2": 0.56, "r²SCAN+rVV10": 0.52, "optB88-vdW": 0.78, "RPBE": 0.82, "range": "0.30 eV, 45% of their mean size (0.26 eV without RPBE)"}, "clean": {"rev-vdW-DF2": 0.2, "r²SCAN+rVV10": 0.18, "optB88-vdW": 0.29, "RPBE": 0.38}}, "top_above_the_free_molecule_eV": {"covered": {"rev-vdW-DF2": -0.97, "r²SCAN+rVV10": -1.37, "optB88-vdW": -0.86, "RPBE": 2.15, "range": "3.52 eV, 263% of their mean size (0.51 eV without RPBE)", "signs": "differ, but only by RPBE's"}, "clean": {"rev-vdW-DF2": -1.6, "r²SCAN+rVV10": -2.1, "optB88-vdW": -1.45, "RPBE": 1.41}}, "rise_of_the_top_from_the_clean_face_eV": {"rev-vdW-DF2": 0.63, "r²SCAN+rVV10": 0.73, "optB88-vdW": 0.59, "RPBE": 0.74, "range": "0.15 eV, 22% of their mean size (0.14 eV without RPBE)", "signs": "agree"}, "rates": {"about": "By transition-state theory, at kT/h over the highest in free energy of the top and the two sides, with no tunnelling, diffusion or count of equivalent paths. Where two fragments meet, a constant is per site, and is to be multiplied by both coverages. The adsorbate's atoms vibrate harmonically on a rigid slab, with imaginary modes and those under 50 cm⁻¹ raised to that, which understates the entropy of what is loosely bound. They leave out the layer's own vibrations and the entropy of its arrangements. The products apart have no energy here, so no rise to them is counted.", "°C": [200, 300, 400], "forward": {"rev-vdW-DF2_zero_point_change_to_the_top_eV": -0.2, "rev-vdW-DF2_prefactor_over_the_top_at_300_°C_per_s": "6.2e+12", "log10_rate_constant_per_s": {"rev-vdW-DF2": [8.8, 9.6, 10.1], "r²SCAN+rVV10": [9.3, 10.0, 10.5], "optB88-vdW": [6.5, 7.7, 8.6], "RPBE": [6.1, 7.4, 8.3], "range": [3.2, 2.6, 2.2], "range_without_RPBE": [2.8, 2.3, 1.9]}}, "from_the_gas": {"about": "Of an ideal gas that is trapped at every collision, and then either leaves or takes this step, on 15 sites a nm². It assumes a free way to where the path begins, which may be a ready hole in the layer, so the real chance may be orders of magnitude lower.", "collisions_per_site_and_s_at_10_Pa": [4700.0, 4300.0, 4000.0], "log10_chance_per_collision_if_the_way_in_is_free": {"rev-vdW-DF2": [0.0, 0.0, 0.0], "r²SCAN+rVV10": [0.0, 0.0, 0.0], "optB88-vdW": [0.0, 0.0, 0.0], "RPBE": [-27.8, -23.9, -21.2], "range": [27.8, 23.9, 21.2], "range_without_RPBE": [0.0, 0.0, 0.0]}}}, "in_rev-vdW-DF2": {"apart": {"Ru(cymene)(tmm)*": "Ru to 2 Ru; C to 2 Ru; H to 1 Ru"}, "along_the_path": {"before": {"eV_against_the_top_on_the_structures_mesh": -0.31, "parting_C22–H23_Å": 1.15, "bonded": "C to 1 Ru (×3); H to 1 Ru"}, "top": {"eV_against_the_top_on_the_structures_mesh": 0.0, "parting_C22–H23_Å": 1.51, "bonded": "C to 1 Ru (×4); H to 1 Ru"}, "after": {"eV_against_the_top_on_the_structures_mesh": -0.42, "parting_C22–H23_Å": 2.29, "bonded": "C to 1 Ru (×4); H to 3 Ru"}}, "at_the_top": {"bonds_to_the_slab_Å": {"C16–Ru(s)": [2.38], "C19–Ru(s)": [2.26], "C22–Ru(s)": [2.41], "H23–Ru(s)": [1.68], "C32–Ru(s)": [2.26]}, "own_bonds_Å": {"Ru1–C2": 2.16, "Ru1–C5": 2.03, "C2–C5": 1.44, "Ru1–C6": 2.16, "C5–C6": 1.44, "Ru1–C9": 2.19, "C5–C9": 1.44, "Ru1–C16": 2.29, "C12–C16": 1.52, "Ru1–C17": 2.21, "C16–C17": 1.45, "Ru1–C19": 2.34, "C17–C19": 1.46, "Ru1–C21": 2.32, "C19–C21": 1.47, "C21–C22": 1.49, "C22–C24": 1.53, "C22–C28": 1.53, "Ru1–C32": 2.33, "C21–C32": 1.47, "Ru1–C34": 2.21, "C16–C34": 1.46, "C32–C34": 1.46}, "bader_charge_e": 0.0, "bader_charges_e": {"Ru1": 0.68, "C2": -0.13, "C5": -0.06, "C6": -0.13, "C9": -0.14, "C12": 0.03, "C16": -0.13, "C17": -0.13, "C19": -0.19, "C21": -0.1, "C22": -0.06, "C24": 0.02, "C28": 0.02, "C32": -0.19, "C34": -0.13}, "work_function_eV": {"the_layer_alone": 5.69, "with_it": 4.41}, "wavenumbers_cm-1": "845i 41 50 70 82 89 95 116 151 156 170 172 185 225 228 235 261 272 293 311 348 353 370 375 387 405 409 432 437 460 466 483 538 568 578 642 735 738 749 756 766 808 817 858 870 876 884 899 915 920 929 933 940 978 986 1004 1009 1014 1033 1035 1054 1099 1128 1131 1219 1226 1266 1279 1332 1333 1345 1349 1356 1365 1382 1401 1409 1416 1427 1434 1437 1445 1446 1450 1454 1840 2929 2935 2942 2993 2996 3010 3011 3011 3018 3027 3030 3030 3035 3035 3091 3092 3113 3114 3122", "to_the_nearest_spectators_Å": ["H33–O(l) 2.40", "H20–O(l) 2.48", "H15–O(l) 2.56"], "structure_Å": "Ru1 0.00 0.00 4.01; C2 1.22 0.78 5.60; H3 1.25 1.88 5.63; H4 2.19 0.29 5.71; C5 0.03 0.10 6.04; C6 -1.19 0.76 5.64; H7 -1.24 1.85 5.68; H8 -2.14 0.23 5.78; C9 0.04 -1.31 5.77; H10 -0.87 -1.88 5.93; H11 0.98 -1.86 5.89; C12 -0.02 2.96 2.89; H13 -0.07 2.95 3.99; H14 0.90 3.50 2.60; H15 -0.88 3.54 2.53; C16 -0.02 1.56 2.32; C17 -1.24 0.76 2.34; H18 -2.19 1.27 2.52; C19 -1.27 -0.69 2.16; H20 -2.20 -1.18 2.43; C21 -0.02 -1.46 2.20; C22 -0.02 -2.93 2.39; H23 -0.14 -3.99 1.33; C24 -1.27 -3.48 3.10; H25 -2.21 -3.22 2.59; H26 -1.30 -3.08 4.13; H27 -1.22 -4.57 3.15; C28 1.23 -3.51 3.04; H29 1.28 -3.20 4.10; H30 1.19 -4.61 3.01; H31 2.17 -3.21 2.55; C32 1.24 -0.69 2.15; H33 2.17 -1.18 2.42; C34 1.20 0.76 2.32; H35 2.16 1.28 2.49; Ru(s) -0.01 1.73 -0.05; Ru(s) -1.37 -0.62 -0.09; Ru(s) 0.01 -3.00 -0.02; Ru(s) 1.35 -0.61 -0.10; O(l) 3.99 -2.12 1.16; O(l) -4.04 -2.28 1.17; O(l) -2.71 4.71 1.18"}}, "notes": ["In RPBE the reactant lies above the free molecule at this structure, so barriers and rates from that state mean little there."], "doubts": ["The barrier to getting through the layer from the gas has no estimate here, and may be what limits this step."], "run_times": ["a search for a fragment's layers with the learned potential PET-MAD (137 atoms): 3,325 s on 16 vCPUs (AMD EPYC).", "anneals by molecular dynamics, and relaxations with a learned potential, and not DFT (108 atoms): 91 s on one shared H100.", "relaxations with a learned potential, and not DFT (108 atoms): 1 s on one shared H100.", "rev-vdW-DF2 relaxation of a slab in our DFT code, 4 runs (108 atoms): 76 to 169 s each on 16 vCPUs (AMD EPYC).", "rev-vdW-DF2 single point on a slab in our DFT code, with a search for lower electronic states, 4 runs (108 to 143 atoms): 48 to 2,088 s each on 16 vCPUs (AMD EPYC, Intel Xeon).", "a search for a fragment's poses with the learned potential PET-MAD (135 atoms): 1,266 s on 16 vCPUs (AMD EPYC).", "a search for a step's saddles with the learned potential PET-MAD, 2 runs (135 to 143 atoms): 963 to 1,115 s each on 16 vCPUs (AMD EPYC).", "a search for a fragment's poses among spectators with the learned potential PET-MAD (143 atoms): 604 s on 16 vCPUs (AMD EPYC).", "rev-vdW-DF2 search for a saddle and its ends in our DFT code, with the learned potential PET-MAD choosing the steps (143 atoms): 2,141 s on 16 vCPUs (AMD EPYC).", "r²SCAN+rVV10 single point on a slab in our DFT code, with a search for lower electronic states, 2 runs (108 to 143 atoms): 403 to 429 s each on 16 vCPUs (AMD EPYC).", "optB88-vdW single point on a slab in our DFT code, with a search for lower electronic states, 2 runs (108 to 143 atoms): 111 to 227 s each on 16 vCPUs (AMD EPYC, Intel Xeon).", "RPBE single point on a slab in our DFT code, with a search for lower electronic states, 2 runs (108 to 143 atoms): 74 to 409 s each on 16 vCPUs (AMD EPYC, Intel Xeon).", "rev-vdW-DF2 force constants of an adsorbate by finite differences in our DFT code, 6 runs (143 atoms): 1,552 to 5,805 s each on 16 vCPUs (AMD EPYC, Intel Xeon)."]}